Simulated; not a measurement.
{"material": "amorphous In₈₅Zn₁₅ oxide", "nominal_atomic_percent": {"In": 35.05, "O": 58.76, "Zn": 6.19}, "how_its_cells_were_made": "The learned potential PET-MAD-S 1.6 cooled 6 melts of about 97 atoms (starting temperature 3100 to 3600 K) at 68 to 220 K/ps, with its pressure corrected to DFT's, to 45% of their starting temperature, and then to 300 K in a few ps. VASP, in r²SCAN+rVV10 without spin, then relaxed each glass's atoms and volume at 0 K. Springs kept the hot anions from pairing. So fast a quench leaves more disorder than a real glass has, and the composition may really crystallise or unmix.", "cell": "Number 3 of 6. One cell's values scatter about the glass's.", "atoms_in_the_cell": {"In": 34, "O": 57, "Zn": 6}, "structure": {"method": "A learned potential's quench, last relaxed in r²SCAN+rVV10 by our DFT code.", "cubic_cell_side_angstrom": 10.954, "positions_angstrom": {"In": [[9.28, 4.86, 10.61], [2.55, 6.91, 7.47], [5.73, 5.89, 2.29], [4.26, 9.67, 8.08], [8.02, 5.14, 4.36], [2.0, 3.74, 9.9], [7.87, 2.72, 6.83], [5.41, 2.47, 4.44], [7.31, 10.46, 7.57], [3.0, 10.46, 5.07], [3.43, 8.25, 2.32], [0.11, 9.54, 2.73], [8.83, 7.24, 1.69], [7.96, 0.58, 4.44], [9.35, 9.71, 10.61], [2.24, 1.11, 2.29], [1.69, 9.84, 10.84], [6.28, 9.11, 0.09], [5.24, 7.78, 5.24], [0.05, 1.29, 4.9], [9.77, 1.82, 9.45], [10.04, 1.52, 1.71], [2.02, 1.72, 7.49], [3.45, 4.94, 4.54], [10.46, 6.45, 7.69], [7.07, 7.24, 8.71], [4.63, 4.51, 7.58], [4.25, 6.54, 10.4], [8.69, 8.06, 5.45], [0.69, 4.32, 2.02], [0.87, 6.76, 10.82], [0.6, 9.52, 7.62], [4.36, 1.15, 10.24], [0.5, 6.93, 4.53]], "O": [[8.33, 10.02, 5.79], [1.13, 5.84, 6.43], [5.93, 8.79, 6.96], [6.11, 3.06, 7.93], [4.25, 6.67, 3.6], [3.87, 1.15, 3.7], [7.76, 5.48, 2.33], [8.66, 1.08, 7.88], [5.27, 7.73, 1.31], [0.85, 0.22, 6.56], [1.5, 5.13, 3.81], [10.69, 8.16, 6.22], [7.08, 7.06, 4.57], [7.77, 9.23, 9.28], [1.35, 10.88, 3.92], [3.0, 2.24, 0.64], [8.49, 6.84, 7.26], [5.13, 8.21, 9.48], [5.86, 2.53, 0.04], [6.66, 1.24, 2.96], [0.01, 5.37, 9.42], [0.72, 2.44, 8.97], [4.8, 4.0, 3.08], [8.75, 0.82, 0.16], [6.46, 1.16, 5.87], [5.05, 5.05, 0.54], [9.15, 2.24, 5.16], [9.91, 5.46, 5.01], [3.09, 5.48, 8.9], [5.54, 10.9, 0.74], [3.06, 10.2, 1.59], [8.49, 3.57, 9.19], [6.84, 3.88, 5.34], [5.89, 5.56, 8.95], [8.24, 6.67, 10.54], [2.75, 8.87, 6.77], [2.01, 4.99, 0.57], [0.99, 7.77, 8.76], [1.62, 8.19, 3.36], [1.25, 2.73, 5.83], [9.76, 7.98, 3.52], [10.28, 3.22, 0.57], [0.61, 2.45, 2.94], [4.04, 3.43, 5.85], [3.5, 2.69, 8.75], [10.87, 10.45, 9.41], [3.64, 0.49, 6.76], [8.05, 9.11, 1.22], [10.87, 8.57, 0.67], [2.94, 10.68, 9.43], [4.16, 6.21, 6.28], [2.64, 7.8, 0.24], [5.63, 0.22, 8.71], [4.51, 9.39, 4.02], [9.67, 0.2, 3.29], [10.42, 5.89, 1.32], [0.58, 0.15, 1.21]], "Zn": [[4.44, 3.4, 1.24], [0.38, 4.25, 5.42], [6.55, 3.81, 9.71], [7.0, 1.27, 0.97], [5.09, 1.59, 7.31], [4.99, 10.85, 2.63]]}}, "density": {"method": "The volume that VASP's r²SCAN+rVV10 gave after the learned potential's quench.", "known_error": "It was 4% from the measured density (root mean square) in 45 oxide glasses and dense films.", "g_per_cm3": 6.58}, "thermal_conductivity": {"method": "Calculated by the harmonic theory of Allen and Feldman, in r²SCAN+rVV10 without spin, by our plane-wave PAW DFT code. That relaxed the cell's atoms again at its volume, to 0.003 eV/Å, and found its force constants by perturbation theory, at 500 eV and Γ. They were interpolated to 4×4×4 wavevectors, with the long-ranged forces of the Born charges. A mode's diffusivity sums its couplings to the others by the heat flux, and we gave that sum's delta function a Gaussian's standard deviation of 0.99 meV, which is four spacings of the lower half of the modes. The modes have Bose–Einstein statistics, and the structure is frozen at every temperature. Anharmonicity, the long free paths of sound waves, any electrons' heat and a film's interfaces are left out.", "known_error": "It usually reads low, and it failed its check on films. For about 55 bulk oxide glasses at room temperature, it gave a median 0.8 of the measured value, and 0.65 to 1.1 for eight in ten. About a quarter of those were measured as diffusivities, which we multiplied by our own heat capacities. For 19 oxide and nitride films the median was 0.8 too, but that range was 0.5 to 1.6, and it predicted the changes between one laboratory's films no better than assuming none. In–Zn and In–Ga–Zn oxides read 0.45 to 0.75, and no oxide of Hf or Zr could be checked. Other temperatures are nearly unchecked, and the cold values can be much lower still, as Si₃N₄'s was at 100 K.", "at_300_k_w_per_m_k": 0.762, "along_x_y_and_z_at_300_k_w_per_m_k": [0.739, 0.798, 0.75], "by_temperature_w_per_m_k": {"100 K": 0.441, "150 K": 0.572, "200 K": 0.661, "250 K": 0.721, "300 K": 0.762, "400 K": 0.811, "500 K": 0.836, "600 K": 0.851}}, "dielectric_response": {"method": "Perturbation theory in r²SCAN+rVV10 by our DFT code, on a shifted 2×2×2 mesh, with the ions' part from the harmonic modes at Γ. One soft mode can dominate that part in a cell.", "known_error": "These weren't themselves checked against measurements. In 356 oxide cells both constants were a median 2% above those of a method in VASP, whose static constant erred by about 25% against measured oxides. That one was 1.6 to 1.8 times too high for five of nine films with much La or Zr, and only 0.4 to 0.6 of the four highest measured constants, those of Nb₂O₅, SrTa₂O₆, LaLuO₃ and a bismuth borate.", "electronic_dielectric_constant": 4.45, "static_dielectric_constant": 16.8, "mean_born_charges_e": {"In": 3.21, "O": -2.14, "Zn": 2.12}}, "notes_on_the_results": {"remarks": ["2 of the 6 melts showed Bragg peaks at first, and ended amorphous only when cooled again, faster."]}, "run_times": ["r²SCAN+rVV10 relaxation, perturbation theory with a field and Allen–Feldman sums in our DFT code (97 atoms): 692 s on 16 vCPUs (AMD EPYC)."]}